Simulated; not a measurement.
{"material": "amorphous SiO₂/largely crystalline HfO₂ with an oxide layer of 50% La and 50% Zr, at 3.6×10¹⁴ cations/cm²", "family": "thinner and thicker dipole layers between amorphous silica and largely crystalline hafnia", "design": {"dopant": "La", "codopant": "Zr", "share": 50, "cations": 4}, "added_cations_1e14_per_cm2": {"La": 1.81, "Zr": 1.81}, "method": "Learned potentials made this structure. NEP89 quenched the two films, and PET-MAD relaxed them, and then, with every mass set to 25 u, melted the middle of the stack at 5000 K, held it at 3200 K for 4.5 ps, cooled it to 1400 K in 9 ps and then to 100 K, and relaxed it. r²SCAN at 500 eV (PAW, Γ point, dipole correction) then relaxed it for up to 12 steps, towards 0.12 eV/Å. Atoms tagged 0 stayed where the potentials put them, and those tagged 2 moved as one body. The undoped stacks' and crystalline oxides' values were calculated beforehand in the DFT code, with the same PAW files. A threshold shift is the vacuum step of a blank, which is the same stack with a layer of HfO₂, less this stack's. The blank's layer has as many cations as this one. What HSE06 adds to the blank is taken from a blank with eight. No cell was tested for whether bonds still join the silica to the hafnia.", "check_against_measurements": "At this dose the method failed its check. With La, Al and Y, mean shifts from the blank were 0.165 V off, where predicting no shift gives 0.166, though the three came out in the measured order. From the stack with no layer, which wasn't the check's zero, they were 0.05 V off. The measured values were interpolated or scaled from other doses, and the other elements and quantities are unchecked at this one. Measured with La alone, in other stacks: −55 mV for each 10¹⁴/cm² (Suarez-Segovia et al., IEEE Electron Device Letters), and −0.35 V from a cap of unknown dose (Sato et al., VLSI Symposium 2008). No measured shift was compared for Zr.", "limits": "There is no silicon channel, gate metal or fixed charge, and the layer was put at the interface by hand. The potentials have no explicit long-range electrostatics. PET-MAD's energies favour large dipoles more than r²SCAN's do, so it probably exaggerates differences between layers. The slab's free faces can set its gap. The melt's height is fixed by an assumed volume for each oxide, which the added thickness mostly repeats.", "note": "This is one small glass. Its step scatters from glass to glass by 0.6 to 1.2 V, depending on the layer, so only the mean of many is a prediction. A state's shares are as the DFT code divides it among the atoms, and another division would give other shares.", "zero_of_the_shifts": "The blank only adds HfO₂ to HfO₂, which should shift nothing, yet its vacuum step lies 0.21 ± 0.05 V from that of the stack with no layer, for an unknown cause. So the zero of these shifts is unsure by about that much, and those from the blank were mostly more negative than the measured ones.", "threshold_shift_of_all_cells_V": {"mean": -0.257, "standard_error": 0.071, "cells": 127, "mean_from_the_stack_with_no_layer": -0.046}, "r2SCAN": {"vacuum_step_hafnia_less_silica_eV": -1.544, "slab_gap_eV": 4.379, "highest_filled_state_shares": {"O": 0.95, "Si": 0.0, "Hf": 0.04, "La": 0.0, "Zr": 0.01}, "lowest_empty_state_shares": {"O": 0.38, "Si": 0.0, "Hf": 0.54, "La": 0.05, "Zr": 0.04}, "threshold_shift_V": 0.321, "largest_force_left_eV_per_angstrom": 0.658, "dopants": {"La": {"effective_coordination_number": 4.41, "oxygen_bond_angstrom": 2.379, "share_of_its_oxygens_on_Si": 0.22, "share_of_its_oxygens_on_Hf": 0.89}, "Zr": {"effective_coordination_number": 4.77, "oxygen_bond_angstrom": 2.068, "share_of_its_oxygens_on_Si": 0.2, "share_of_its_oxygens_on_Hf": 0.8}}, "Si_O_Si_bridges": 42, "oxygens_on_one_Si": 12, "O_O_bonds": 0}, "structure_from_the_learned_potentials": {"cell_angstrom": [10.5, 10.5, 28.0], "elements": "O O Si O Si O Si O O O O Si O Si O O Si O O O O O O Si O O O O Si O O O Si Si Si O O Si O O Si O Si O O Si Si O O Si O Si Si O Si Si O O O O O O O O O O O Si O O Si Si Hf O O Hf O Hf Hf O O O O O O Hf O Hf O O O O O Hf Hf O Hf Hf O O Hf Hf O O Hf Hf Hf O O Hf O Hf O O O O O O Hf Hf O O O Hf O Hf O O O O O O O O O O O O Hf O O O Hf Hf O O La Zr La Zr O O O O O", "tags": "11100011000100101010111111001111011110100100110001010000101110011011010122222211221222221121222212211121121121211122221212121121112111112112112111111111111", "positions_angstrom": [[8.418, 5.521, 10.046], [3.592, 5.775, 9.656], [0.699, 7.569, 11.196], [10.055, 2.446, 8.929], [4.059, 4.326, 5.979], [10.076, 6.903, 7.771], [3.432, 7.474, 12.79], [8.635, 4.397, 12.413], [9.13, 8.247, 5.892], [6.52, 6.773, 7.734], [8.006, 0.011, 5.824], [4.919, 6.268, 10.433], [5.602, 4.932, 5.913], [1.937, 6.441, 5.671], [1.277, 7.49, 9.701], [5.473, 0.71, 6.562], [7.884, 6.821, 14.122], [7.048, 4.171, 7.966], [8.065, 6.872, 12.49], [9.766, 10.467, 7.677], [8.604, 1.764, 12.578], [5.558, 7.659, 9.844], [4.173, 0.45, 10.189], [3.309, 1.555, 9.429], [3.913, 3.069, 9.611], [10.436, 6.194, 11.611], [3.003, 5.303, 5.133], [2.064, 6.485, 7.296], [8.726, 9.379, 10.811], [7.812, 3.04, 10.35], [1.558, 4.13, 9.324], [1.596, 0.054, 14.818], [3.913, 1.186, 6.406], [8.867, 5.786, 11.601], [7.286, 4.396, 9.603], [7.543, 0.439, 14.515], [10.15, 8.788, 11.314], [9.46, 9.825, 6.187], [5.958, 5.022, 10.298], [7.665, 1.368, 8.019], [1.809, 9.397, 5.929], [8.062, 8.266, 9.806], [6.841, 5.403, 6.911], [6.835, 9.361, 7.938], [7.805, 9.768, 12.09], [0.766, 2.832, 9.908], [6.793, 7.977, 8.793], [0.389, 10.054, 5.403], [3.007, 0.001, 5.696], [7.48, 0.65, 12.916], [3.948, 2.685, 5.687], [3.146, 4.381, 9.004], [1.074, 7.456, 8.132], [0.328, 6.162, 5.366], [9.141, 1.09, 8.693], [9.542, 6.713, 6.244], [4.192, 8.889, 12.766], [3.537, 4.511, 7.46], [6.022, 1.15, 12.5], [2.323, 4.478, 16.566], [1.94, 7.721, 12.185], [3.166, 1.264, 7.851], [1.465, 8.93, 7.492], [10.462, 3.084, 11.284], [4.398, 6.478, 11.94], [2.218, 7.992, 5.167], [9.006, 0.313, 10.101], [8.872, 3.004, 11.624], [8.254, 5.712, 6.131], [1.791, 1.599, 10.014], [6.946, 0.243, 7.068], [2.565, 1.238, 14.255], [9.814, 8.904, 22.429], [2.81, 2.406, 20.861], [8.059, 4.81, 22.856], [8.062, 0.996, 21.341], [9.808, 2.409, 20.858], [4.561, 0.996, 21.344], [2.702, 2.121, 18.808], [7.966, 0.93, 19.239], [2.81, 7.654, 20.844], [1.062, 10.048, 22.861], [0.26, 7.505, 16.368], [8.065, 10.053, 22.862], [9.812, 5.127, 21.042], [6.312, 8.905, 22.433], [6.31, 10.381, 21.052], [1.063, 6.242, 21.324], [5.647, 2.065, 16.803], [7.648, 3.641, 18.544], [4.558, 10.052, 22.867], [0.65, 9.011, 18.445], [9.817, 7.655, 20.842], [2.812, 3.66, 22.442], [6.311, 3.663, 22.437], [8.059, 2.367, 22.813], [4.571, 0.021, 16.616], [9.81, 3.661, 22.44], [9.813, 10.381, 21.046], [8.821, 5.688, 14.869], [4.351, 0.212, 12.133], [3.851, 3.15, 16.033], [4.563, 2.365, 22.818], [4.781, 8.984, 18.834], [6.355, 2.083, 18.67], [1.062, 0.995, 21.34], [9.808, 0.238, 18.555], [1.238, 6.473, 19.194], [1.062, 7.606, 22.8], [9.954, 7.248, 18.422], [1.062, 4.804, 22.858], [9.801, 3.662, 18.825], [9.854, 5.238, 17.531], [8.568, 8.872, 18.162], [6.312, 5.128, 21.036], [8.064, 7.612, 22.795], [6.307, 2.407, 20.857], [2.813, 5.125, 21.044], [2.812, 5.194, 18.408], [8.062, 6.245, 21.322], [2.978, 1.537, 16.988], [4.563, 4.809, 22.858], [8.114, 6.584, 19.188], [2.811, 8.903, 22.432], [1.082, 0.945, 19.292], [4.672, 6.916, 15.657], [1.057, 2.362, 22.814], [3.097, 6.906, 17.138], [9.841, 2.113, 17.759], [4.55, 1.178, 19.239], [6.314, 7.658, 20.843], [2.817, 9.578, 17.231], [4.077, 3.626, 18.338], [9.856, 10.381, 16.514], [6.361, 6.532, 14.529], [6.244, 7.009, 17.186], [4.565, 7.611, 22.795], [4.84, 8.873, 15.582], [6.637, 8.174, 18.685], [2.812, 10.379, 21.048], [1.371, 3.739, 19.006], [4.249, 6.378, 19.278], [4.562, 6.244, 21.323], [1.083, 9.347, 16.307], [2.696, 1.062, 12.655], [3.17, 6.808, 14.252], [0.702, 5.517, 15.379], [3.027, 8.179, 18.769], [7.261, 4.988, 16.611], [7.991, 9.723, 15.958], [4.131, 1.016, 14.827], [8.35, 8.23, 14.788], [2.348, 2.802, 14.625], [6.506, 10.028, 17.294], [5.023, 4.78, 15.895]]}, "structure_after_r2SCAN": {"cell_angstrom": [10.5, 10.5, 28.0], "elements": "O O Si O Si O Si O O O O Si O Si O O Si O O O O O O Si O O O O Si O O O Si Si Si O O Si O O Si O Si O O Si Si O O Si O Si Si O Si Si O O O O O O O O O O O Si O O Si Si Hf O O Hf O Hf Hf O O O O O O Hf O Hf O O O O O Hf Hf O Hf Hf O O Hf Hf O O Hf Hf Hf O O Hf O Hf O O O O O O Hf Hf O O O Hf O Hf O O O O O O O O O O O O Hf O O O Hf Hf O O La Zr La Zr O O O O O", "tags": "11100011000100101010111111001111011110100100110001010000101110011011010122222211221222221121222212211121121121211122221212121121112111112112112111111111111", "positions_angstrom": [[8.406, 5.535, 10.067], [3.592, 5.783, 9.659], [0.702, 7.598, 11.207], [10.055, 2.446, 8.929], [4.059, 4.326, 5.979], [10.076, 6.903, 7.771], [3.476, 7.59, 12.771], [8.674, 4.406, 12.433], [9.13, 8.247, 5.892], [6.52, 6.773, 7.734], [8.006, 0.011, 5.824], [4.91, 6.275, 10.449], [5.602, 4.932, 5.913], [1.937, 6.441, 5.671], [1.258, 7.483, 9.705], [5.473, 0.71, 6.562], [7.699, 6.822, 14.135], [7.048, 4.171, 7.966], [7.991, 6.852, 12.516], [9.766, 10.467, 7.677], [8.648, 1.776, 12.586], [5.56, 7.648, 9.838], [4.189, 0.51, 10.24], [3.313, 1.569, 9.432], [3.91, 3.085, 9.61], [10.407, 6.251, 11.664], [3.003, 5.303, 5.133], [2.064, 6.485, 7.296], [8.725, 9.397, 10.818], [7.819, 3.059, 10.369], [1.554, 4.138, 9.307], [1.466, 0.133, 14.849], [3.913, 1.186, 6.406], [8.845, 5.806, 11.626], [7.277, 4.406, 9.613], [7.572, 0.468, 14.529], [10.155, 8.82, 11.321], [9.46, 9.825, 6.187], [5.949, 5.023, 10.317], [7.665, 1.368, 8.019], [1.809, 9.397, 5.929], [8.057, 8.282, 9.819], [6.841, 5.403, 6.911], [6.835, 9.361, 7.938], [7.813, 9.795, 12.103], [0.772, 2.837, 9.897], [6.793, 7.977, 8.793], [0.389, 10.054, 5.403], [3.007, 0.001, 5.696], [7.509, 0.68, 12.926], [3.948, 2.685, 5.687], [3.142, 4.392, 9.003], [1.074, 7.456, 8.132], [0.328, 6.162, 5.366], [9.141, 1.09, 8.693], [9.542, 6.713, 6.244], [4.267, 8.981, 12.65], [3.537, 4.511, 7.46], [6.056, 1.22, 12.54], [2.083, 4.642, 16.622], [1.965, 7.754, 12.175], [3.166, 1.264, 7.851], [1.465, 8.93, 7.492], [10.484, 3.103, 11.279], [4.374, 6.503, 11.956], [2.218, 7.992, 5.167], [9.0, 0.326, 10.102], [8.896, 3.019, 11.625], [8.254, 5.712, 6.131], [1.792, 1.602, 10.001], [6.946, 0.243, 7.068], [2.496, 1.255, 14.275], [9.753, 8.96, 22.495], [2.749, 2.463, 20.926], [7.998, 4.867, 22.922], [8.002, 1.052, 21.407], [9.747, 2.465, 20.923], [4.5, 1.052, 21.41], [2.586, 2.2, 18.865], [8.012, 0.979, 19.35], [2.75, 7.71, 20.91], [1.001, 10.104, 22.927], [0.172, 7.487, 16.363], [8.004, 10.109, 22.928], [9.751, 5.183, 21.107], [6.252, 8.961, 22.499], [6.25, 10.437, 21.118], [1.003, 6.298, 21.39], [5.485, 2.455, 16.792], [7.577, 3.576, 18.526], [4.498, 10.108, 22.932], [0.598, 9.056, 18.388], [9.756, 7.711, 20.907], [2.752, 3.716, 22.508], [6.25, 3.719, 22.503], [7.999, 2.423, 22.879], [4.533, 0.207, 16.638], [9.749, 3.717, 22.505], [9.752, 10.437, 21.111], [8.57, 5.656, 14.9], [4.335, 0.345, 12.2], [3.668, 3.384, 16.154], [4.502, 2.421, 22.883], [4.823, 9.051, 18.778], [6.323, 1.981, 18.642], [1.001, 1.052, 21.405], [9.741, 0.276, 18.524], [1.116, 6.564, 19.246], [1.001, 7.662, 22.866], [9.87, 7.263, 18.399], [1.001, 4.861, 22.923], [9.687, 3.665, 18.882], [9.71, 5.258, 17.584], [8.375, 8.854, 18.193], [6.251, 5.184, 21.102], [8.004, 7.668, 22.861], [6.246, 2.463, 20.923], [2.753, 5.181, 21.109], [2.648, 5.33, 18.467], [8.002, 6.301, 21.388], [2.909, 1.623, 17.019], [4.502, 4.865, 22.924], [8.069, 6.561, 19.295], [2.751, 8.959, 22.498], [1.02, 0.966, 19.342], [4.694, 7.13, 15.753], [0.997, 2.418, 22.88], [3.097, 7.017, 17.215], [9.842, 2.152, 17.76], [4.466, 1.273, 19.262], [6.253, 7.714, 20.909], [2.859, 9.551, 17.066], [3.833, 3.758, 18.364], [9.67, 10.297, 16.524], [6.157, 6.561, 14.453], [6.261, 6.922, 17.254], [4.504, 7.668, 22.861], [5.508, 9.082, 15.786], [6.6, 8.012, 18.821], [2.751, 10.436, 21.114], [1.243, 3.808, 19.083], [4.178, 6.471, 19.34], [4.501, 6.3, 21.388], [0.967, 9.358, 16.295], [2.629, 1.152, 12.669], [3.258, 7.185, 14.327], [0.386, 5.406, 15.39], [3.041, 8.294, 18.788], [7.008, 4.786, 16.589], [7.634, 9.696, 15.983], [4.045, 0.815, 14.758], [8.152, 8.213, 14.822], [2.358, 2.831, 14.675], [6.502, 10.746, 17.438], [4.754, 5.046, 15.971]]}, "run_times": ["melt and quench of 2 cells with the learned potential PET-MAD, 64 runs (155 atoms): 3,767 to 5,596 s each on 4 vCPUs (AMD EPYC, Intel Xeon).", "r²SCAN relaxation, 128 runs (155 atoms): 109 to 782 s each on 16 vCPUs (AMD EPYC, Intel Xeon).", "HSE06 single point, 3 runs (155 atoms): 532 to 714 s each on 16 vCPUs (AMD EPYC, Intel Xeon)."]}